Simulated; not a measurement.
{"formula": "Ba2HfS4", "space_group": "I4/mmm", "property": "surface energy and band edges", "of": {"face": "(1 0 1)", "termination": "half a plane of S, with Ba at 0.67 Å beneath it as cut"}, "method": {"name": "r²SCAN+rVV10 on a slab, with HSE06 for the band edges that are marked so", "program": "dft", "known_error": "In our tests on ten faces, ionisation energies were on average 0.4 eV off in HSE06 and 0.8 in r²SCAN, and up to 1.1 and 1.7 too low (MgO), and seven faces' affinities 0.3 and 0.4 eV off on average, and up to 0.9 and 1.2; the surface energy is untested."}, "notes": ["The cut leaves half of one plane on each side, and a face that ends in a whole plane can have very different values.", "The cut breaks 19.7 Ba–S (3.33 to 3.50 Å) and 2.5 Hf–S (2.46 Å) bonds per nm², for the two new faces together.", "The slab is bare and stoichiometric. A learned potential (PET-OMat) chose its cut and starting positions, from which r²SCAN+rVV10 relaxed it, with its middle held. A reconstruction may have been missed.", "The values leave out spin–orbit coupling.", "The remaining notes are on the crystal's structure and ground state.", "The gap in r²SCAN+rVV10 is typically 20 to 30% too narrow, by our tests."], "structure": {"cell": {"a": 4.924, "c": 15.735}, "sites": [["Ba", "4e", 0, 0, 0.3579], ["Hf", "2a", 0, 0, 0], ["S", "4c", 0, 0.5, 0], ["S", "4e", 0, 0, 0.1626]], "relaxed_in": "r²SCAN+rVV10", "starting_structure": "a calculated one from the Materials Project", "slab": {"atoms": 70, "thickness_A": 23.5, "surface_cell": {"a": 8.6, "b": 9.85, "gamma": 73.4}}}, "values": {"surface_energy_J_per_m2": 0.73, "ionisation_energy_eV": 4.9, "electron_affinity_eV": 3.76, "ionisation_energy_hse06_eV": 5.23, "electron_affinity_hse06_eV": 3.6, "gap_at_face_eV": 1.14, "tensile_surface_stress_averaged_over_directions_N_per_m": -0.1, "outer_atoms_move_out_from_slab_middle_A": {"S": 0.09}}, "ground_state": {"method": "r²SCAN+rVV10", "program": "dft", "energy_above_hull_meV_per_atom": 1, "magnetic_order": "none"}, "run_times": {"this_property": ["The learned potential PET-OMat, first guess at the structure, which DFT may not use (7 atoms): 9 s on 4 vCPUs (AMD EPYC).", "The learned potential PET-OMat, screening and relaxations of candidate slabs, 3 runs (at most 128 atoms): from 26 s (1 face) to 3.1 min (14 faces) on 16 vCPUs (Intel Xeon), summing to 4.3 min.", "r²SCAN+rVV10 relaxation in a fixed cell (14 atoms, 16 k-points, cell with vacuum, 5 steps): 29 s on 4 vCPUs (AMD EPYC).", "r²SCAN+rVV10 relaxation in a fixed cell, 5 runs (cell with vacuum): from 14 s (21 atoms, 16 k-points, 5 steps) to 86 s (70 atoms, 4 k-points, 7 steps) on 16 vCPUs (AMD EPYC), summing to 3.6 min.", "r²SCAN+rVV10 single point, 8 runs: from 10 s (7 atoms, 63 k-points) to 54 s (28 atoms, 9 k-points, cell with vacuum) on 4 vCPUs (AMD EPYC), summing to 3.2 min.", "r²SCAN+rVV10 single point, 4 runs (cell with vacuum): from 21 s (42 atoms, 4 k-points) to 59 s (70 atoms, 9 k-points) on 16 vCPUs (AMD EPYC), summing to 2.3 min.", "r²SCAN+rVV10 single point with band energies, 3 runs (cell with vacuum): from 18 s (21 atoms, 25 k-points, bands at 17 k-points) to 2.0 min (70 atoms, 9 k-points, bands at 17 k-points) on 16 vCPUs (AMD EPYC), summing to 3.4 min.", "r²SCAN+rVV10 single point with band energies, 2 runs (7 atoms, bands at 1 k-point): 10 s (72 k-points) and 12 s (75 k-points) on 4 vCPUs (AMD EPYC).", "HSE06 single point with band energies (7 atoms, 72 k-points, bands at 2 k-points): 21 s on 16 vCPUs (AMD EPYC).", "HSE06 single point, 3 runs (cell with vacuum): from 47 s (14 atoms, 9 k-points) to 93 min (42 atoms, 4 k-points) on 16 vCPUs (AMD EPYC), summing to 1.7 h.", "Together these used 32 vCPU-hours.", "These runs were for 3 cuts of its faces together."]}}